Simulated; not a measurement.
{"formula": "VAgAu4", "space_group": "Pmmm", "property": "magnetic ground state among collinear orders", "method": {"name": "r²SCAN", "program": "dft", "known_error": "On metals of V to Ni other than oxides and halides in our tests, it told rightly whether a magnet has a net moment or is an antiferromagnet in 82 of 96, made strong magnets' net moments 14% too large on average, and gave moments to 13 of 22 that have no magnetic order. Its competing phases and elements may have used any of our builds. Put on one zero, their energies agreed within 0.13 meV per atom in nine of ten, but about one magnetic run in fifty ended in another state."}, "notes": ["The moments are spins alone, and a site's is that within a sphere whose radius is about 0.4 of its atom's shortest bond.", "The values with spin–orbit coupling rest on a further run, with no atom moved and the spins started along c. All the others leave it out.", "Plain r²SCAN's moments in the antiferromagnetic metals that we tested were about right where the measured ones are large, but 1 to 2 μB too high where those are about 2 μB or less. Plain r²SCAN also gives moments, small or large, to many metals that have no magnetic order."], "caution": "Some of these results are doubtful; see the notes after them.", "values": {"magnetic_order": "antiferromagnetic", "kind_of_order_is_decided_in_this_method": true, "net_moment_μB_per_formula_unit": 0.0, "site_moments_μB": {"V": [2.33, -2.33]}, "with_spin_orbit": {"sizes_of_spin_moments_μB": {"V": 2.31}}, "without_it_on_the_same_k_points": {"sizes_of_spin_moments_μB": {"V": 2.33}}, "list_of_orders": [{"order": "the ground state's order (spins opposed in all of the V–V pairs at 3.06 Å, all at 3.78 Å and none at 8.88 Å)", "energy_meV_per_magnetic_atom": -96}, {"order": "spins opposed in all of the V–V pairs at 3.06 Å, all at 3.78 Å and all at 8.88 Å", "energy_meV_per_magnetic_atom": -88}, {"order": "spins opposed in all of the V–V pairs at 3.06 Å, none at 3.78 Å and all at 8.88 Å", "energy_meV_per_magnetic_atom": -84}, {"order": "spins opposed in half of the V–V pairs at 3.06 Å, all at 3.78 Å and none at 8.88 Å", "energy_meV_per_magnetic_atom": -57}, {"order": "parallel spins", "energy_meV_per_magnetic_atom": 0}]}, "structure": {"cell": {"a": 3.06, "b": 3.779, "c": 8.878}, "sites": [["V", "1a", 0, 0, 0], ["Ag", "1h", 0.5, 0.5, 0.5], ["Au", "2q", 0, 0, 0.3299], ["Au", "2t", 0.5, 0.5, 0.1581]], "relaxed_in": "r²SCAN", "starting_structure": "a calculated one from the Alexandria database"}, "ground_state": {"method": "r²SCAN", "program": "dft", "energy_above_hull_meV_per_atom": 30}, "notes_on_the_results": {"notes": ["By their coarse meshes of k-points, the list's energies can be several meV off.", "Spins are opposed in all of the V–V pairs at 3.06 Å and in all at 3.78 Å. The spins form alternating (110) layers, 2.4 Å apart.", "This is the lowest state found from 18 collinear starts. The list's distances and energies, per V, are from rougher runs with fewer k-points, on one structure close to the final one. With the two compared states relaxed and with the full k-points, this state lies 88 meV per V below parallel spins. The list leaves out further states, from −7.5 up."]}}